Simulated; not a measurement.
{"formula": "Mg5Au2In2", "space_group": "Cmce", "property": "plasma frequency and Fermi velocity", "method": {"name": "r²SCAN", "program": "The DFT code and BoltzTraP2 26.3.1", "known_error": "In our tests on 28 metals, its plasma frequencies missed the measured ones by 13% in the median and were mostly too high, most of all in the magnets Fe and FeSn, at 1.7 and 2.6 times the measured."}, "notes": ["BoltzTraP2 interpolated the bands from 4399 irreducible k-points. The sums over the Fermi surface are at 300 K, without spin–orbit coupling. The plasma frequency is Drude's, unscreened. All electrons are taken to have one mean free path λ, which isn't calculated. Correlations that make electrons heavier are left out."], "structure": {"cell": {"a": 14.611, "b": 7.339, "c": 7.377}, "sites": [["Mg", "4a", 0, 0, 0], ["Mg", "16g", 0.118, 0.1613, 0.3361], ["Au", "8f", 0, 0.1384, 0.6382], ["In", "8d", 0.2152, 0, 0]], "relaxed_in": "r²SCAN", "starting_structure": "a calculated one from the Alexandria database"}, "values": {"plasma_frequency_eV": 5.4, "rms_fermi_velocity_1e5_m_per_s": 8.12, "resistivity_times_mean_free_path_1e-16_ohm_m2": 14.9, "lowest_plasma_frequency_eV": 5.06, "highest_plasma_frequency_eV": 5.74, "resistivity_times_mean_free_path_along_best_axis_1e-16_ohm_m2": 13.0, "resistivity_times_mean_free_path_along_worst_axis_1e-16_ohm_m2": 16.6}, "ground_state": {"method": "r²SCAN", "program": "dft", "energy_above_hull_meV_per_atom": 74, "magnetic_order": "none"}, "notes_on_the_results": {"notes": ["The plasma frequency is 5.74 eV along a, 5.38 along c and 5.06 along b, with a root mean square of 5.40. On their own k-mesh, these sums have 0.37 states per eV and atom at the Fermi level.", "The resistivity times λ is 13.0 × 10⁻¹⁶ Ω m² along a, 15.5 along c and 16.6 along b, with a harmonic mean of 14.9."]}, "run_times": {"this_property": ["r²SCAN single point with band energies, 15 runs (18 atoms, 144 k-points): from 20 s (bands at 320 k-points) to 2.7 min (bands at 1,100 k-points) on 16 vCPUs, summing to 15 min.", "BoltzTraP2, band interpolation and Boltzmann transport, 5 runs (18 atoms, 8 bands): from 10 s (42 irreducible k-points) to 23 s (1,664 irreducible k-points) on 4 vCPUs (Intel Xeon), summing to 63 s.", "BoltzTraP2, band interpolation and Boltzmann transport (18 atoms, 8 bands, 4,399 irreducible k-points): 74 s on 32 vCPUs (Intel Xeon).", "Together these used 4.8 vCPU-hours."]}}